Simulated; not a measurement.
{"formula": "Ca4ScMg5", "space_group": "P4/mmm", "property": "orbital make-up of the electronic states", "method": {"name": "r²SCAN, with Löwdin's projections of the states", "program": "our DFT code", "known_error": "In our tests on 61 crystals, our DFT code and VASP agreed within 0.05 eV on a centre and 1 point on a share nine times in ten, but another choice of orbitals often changes a share by 10 to 60% of itself, and typically moves a centre by 0.1 eV, or by 0.3 for an early metal's d and 0.7 for a metal's p."}, "notes": ["Our DFT code projects the states on free atoms' orbitals, made orthogonal by Löwdin's method, and our own script averages over energy, so counts and shares are approximate.", "A shell's centre is the mean energy of the middle 80% of its filled states, over all its element's atoms, and its marks are the means around their 10% and 90% points. Its count includes its share of the bonds, so a formally empty shell has one too.", "Energies are from the Fermi level, and states are counted down to −17 eV. A shell may have gaps between its marks, so its centre is a mean and needn't be a level. Weight in a distant band can pull a mark far out, and the centre too.", "Densities of states are of both spins, and are converged to about 5%, except beside narrow peaks and in dips. Those at the Fermi level are averaged over about 0.1 eV, so beside a steep edge they take in its tail.", "The empty d shell of Ca is projected on for the shares, and not for the counts.", "The d shells of Ca and Sc are wide enough to take in part of the neighbours' states, so their weight in the filled states and at the Fermi level can be too high."], "caution": "Some of these results are doubtful; see the notes after them.", "values": {"filled_shells": {"Sc 3d": {"electrons_per_atom": 2.1, "centre_eV": -0.84, "lower_mark_eV": -2.4, "upper_mark_eV": -0.1}}, "states_at_the_fermi_level_per_eV_per_atom": 0.77, "mean_states_per_eV_per_atom_in_ranges_from_the_fermi_level": {"−1.5 to 0 eV": 0.65, "−0.3 to 0 eV": 0.9, "0 to 0.3 eV": 0.71, "0 to 1.5 eV": 0.74}, "shares_at_the_fermi_level_percent": {"Ca 3d": 41, "Sc 3d": 18, "the rest": 42}, "states_at_the_fermi_level_per_eV_per_atom_of_its_element": {"Ca 3d": 0.78, "Sc 3d": 1.36}}, "structure": {"cell": {"a": 3.83, "c": 20.136}, "sites": [["Ca", "2g", 0, 0, 0.1867], ["Ca", "2g", 0, 0, 0.3958], ["Sc", "1a", 0, 0, 0], ["Mg", "1d", 0.5, 0.5, 0.5], ["Mg", "2h", 0.5, 0.5, 0.0817], ["Mg", "2h", 0.5, 0.5, 0.2918]], "relaxed_in": "r²SCAN", "starting_structure": "a calculated one from the Alexandria database"}, "ground_state": {"method": "r²SCAN", "program": "our DFT code", "energy_above_hull_meV_per_atom": 40, "magnetic_order": "ferromagnetic", "kind_of_order_is_decided_in_this_method": false}, "notes_on_the_results": {"notes": ["Within 1.5 eV of the Fermi level the density of states, per eV and atom and averaged over about 0.1 eV, is highest (1.11) at the upper end of that range. Within 1.5 eV of the Fermi level it is lowest (0.41) at the lower end of that range.", "The rest of the states lies in shells that aren't named, such as most elements' outer s, or in no orbital, as between the atoms. At the Fermi level it is so large that the named shells are a poor description. Most metals' empty p shells aren't projected on, so their neighbours' counts and shares take in part of that weight.", "The remaining notes are on the crystal's structure and ground state.", "The magnetic order is undecided, since the lowest states are too close to rank with confidence. DFT often gives a metal weak moments that the real one lacks, so this one's may not be real."]}, "run_times": {"this_property": ["Our DFT code, r²SCAN single point with density of states, 4 runs (10 atoms, 1,156-point k-mesh for the density of states, spin-polarised): from 38 s (243 k-points) to 62 s (588 k-points) on 16 vCPUs (AMD EPYC), summing to 3.3 min.", "Of these, the runs added for the analysis of the shells (methods run: r²SCAN) used 27 vCPU-minutes.", "Of these, the runs added for the analysis of the Fermi level (methods run: r²SCAN) used 26 vCPU-minutes.", "A calculation may also rest on runs that weren't added for it."]}}